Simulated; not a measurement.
{"formula": "Ge4SeS3", "space_group": "P-1", "property": "phonon spectrum", "method": {"name": "harmonic phonons by finite displacements in r²SCAN+rVV10", "program": "The DFT code for the forces and phonopy 4.13 for the interpolation, with our own scripts for the force constants and sums", "known_error": "In our tests of r²SCAN on insulators without moments, the highest optical frequency at Γ, without any longitudinal shift, was typically 1.3% from the measured one (91 crystals) and the entropy at 298 K 1.2% (62), with nine in ten within about 6 and 4%, but one soft polar mode was 30% too low."}, "notes": ["The force constants are from frozen waves at 8 distinct wavevectors, on a superlattice that is at least 11 Å across.", "The LO–TO splitting is from Born charges and ε∞ found by perturbation theory with r²SCAN.", "The sums over the modes are given whether or not the crystal survives to each temperature, and leave out anharmonicity and thermal expansion.", "An instability between the calculated wavevectors could be missed, as could a weak one to a uniform strain.", "The Debye temperature is that of a Debye spectrum with the same mean frequency, and can lie far from the usual one, which rests on the sound waves.", "The dispersion's lines are in the reciprocal axes of the conventional cell, and run from Γ up to the wave that doubles the primitive cell. A point with * is interpolated, which is least sure for the lowest branches, and can make a real mode imaginary. At ζ = 0 the longitudinal modes have their shift for that direction.", "Wavevectors q are in the reciprocal axes of the conventional cell.", "The remaining notes are on the crystal's structure and ground state.", "The gap in r²SCAN+rVV10 is typically 20 to 30% too narrow, by our tests."], "caution": "Some of these results are doubtful; see the notes after them.", "structure": {"cell": {"a": 5.772, "b": 5.772, "c": 11.264, "alpha": 101.97, "beta": 101.65, "gamma": 101.43}, "sites": [["Ge", "2i", 0.114, 0.2517, 0.117], ["Ge", "2i", 0.2436, 0.624, 0.6295], ["Ge", "2i", 0.2426, 0.8628, 0.3712], ["Ge", "2i", 0.3783, 0.2492, 0.8776], ["Se", "2i", 0.2989, 0.2984, 0.3498], ["S", "2i", 0.194, 0.2135, 0.6569], ["S", "2i", 0.2077, 0.6945, 0.1495], ["S", "2i", 0.2967, 0.8087, 0.8512]], "relaxed_in": "r²SCAN+rVV10", "starting_structure": "an ordered model of a disordered alloy, made by putting other elements into a structure from the Materials Project or the Crystallography Open Database and relaxing it with the learned potential PET-OMat"}, "values": {"has_imaginary_modes": false, "highest_frequency_cm-1": 326, "optical_frequencies_at_gamma_cm-1": [41, 46, 63, 74, 74, 77, 77, 82, 82, 87, 90, 94, 96, 106, 107, 109, 125, 134, 136, 142, 142, 178, 180, 187, 192, 197, 198, 222, 226, 232, 235, 235, 241, 253, 256, 258, 262, 264, 270, 272, 276, 278, 282, 290, 324], "frequencies_at_zone_boundary_cm-1": {"q = (0, 0, 1/2)": [27, 29, 31, 35, 44, 46, 74, 75, 78, 78, 82, 83, 88, 89, 94, 95, 108, 108, 116, 120, 134, 134, 142, 142, 178, 180, 189, 194, 197, 198, 223, 226, 232, 234, 235, 237, 255, 257, 262, 262, 267, 267, 278, 280, 280, 282, 319, 323], "q = (1/2, 0, 0)": [49, 53, 55, 58, 59, 60, 63, 64, 86, 87, 93, 97, 105, 110, 110, 114, 116, 117, 121, 122, 125, 127, 127, 128, 186, 187, 188, 192, 202, 205, 232, 233, 238, 244, 246, 250, 252, 258, 262, 263, 267, 267, 280, 283, 289, 297, 300, 304], "q = (0, 1/2, 0)": [49, 53, 54, 58, 60, 60, 63, 64, 86, 86, 94, 97, 107, 108, 111, 114, 117, 118, 118, 123, 125, 127, 127, 129, 182, 187, 191, 192, 203, 205, 231, 234, 238, 241, 246, 250, 250, 257, 260, 265, 268, 269, 281, 287, 290, 296, 298, 303], "q = (1/2, 0, 1/2)": [50, 51, 54, 59, 59, 59, 63, 65, 86, 89, 93, 96, 105, 110, 112, 115, 115, 117, 120, 122, 125, 127, 127, 128, 184, 186, 188, 194, 202, 205, 230, 235, 237, 244, 247, 247, 254, 256, 260, 263, 268, 269, 280, 286, 291, 292, 302, 304], "q = (0, 1/2, 1/2)": [50, 51, 55, 59, 59, 62, 63, 63, 85, 88, 95, 96, 107, 107, 111, 113, 116, 117, 120, 123, 125, 127, 127, 128, 182, 185, 187, 195, 204, 205, 231, 234, 240, 242, 248, 248, 252, 252, 262, 264, 266, 269, 284, 285, 290, 293, 302, 302], "q = (1/2, 1/2, 1/2)": [52, 59, 62, 63, 72, 72, 75, 76, 77, 80, 81, 81, 108, 112, 118, 118, 120, 120, 121, 124, 130, 132, 141, 141, 187, 188, 190, 190, 212, 215, 233, 238, 239, 244, 246, 249, 249, 252, 252, 259, 280, 282, 285, 286, 299, 304, 313, 326], "q = (1/2, 1/2, 0)": [54, 55, 62, 63, 73, 74, 76, 76, 77, 80, 81, 81, 108, 109, 118, 118, 120, 120, 122, 124, 130, 133, 141, 141, 186, 188, 188, 192, 214, 216, 233, 238, 240, 241, 248, 248, 249, 251, 251, 259, 280, 282, 286, 287, 300, 300, 317, 326]}, "dispersion_cm-1": {"(ζ, 0, 0)": {"ζ = 0": [0, 0, 0, 41, 46, 63, 74, 74, 77, 77, 82, 82, 87, 90, 94, 96, 107, 108, 109, 125, 134, 136, 142, 142, 180, 184, 189, 192, 198, 198, 226, 230, 235, 235, 241, 241, 253, 256, 260, 264, 268, 271, 272, 278, 282, 289, 302, 324], "ζ = 1/4*": [26, 34, 47, 56, 65, 68, 71, 71, 73, 74, 86, 87, 96, 98, 103, 104, 107, 109, 116, 123, 129, 133, 136, 139, 184, 186, 188, 191, 199, 203, 230, 232, 238, 239, 243, 248, 252, 257, 260, 266, 267, 272, 274, 279, 281, 293, 302, 317], "ζ = 1/2": [49, 53, 55, 58, 59, 60, 63, 64, 86, 87, 93, 97, 105, 110, 110, 114, 116, 117, 121, 122, 125, 127, 127, 128, 186, 187, 188, 192, 202, 205, 232, 233, 238, 244, 246, 250, 252, 258, 262, 263, 267, 267, 280, 283, 289, 297, 300, 304]}, "(0, ζ, 0)": {"ζ = 0": [0, 0, 0, 41, 46, 63, 74, 74, 77, 77, 82, 82, 87, 90, 94, 96, 107, 107, 109, 125, 134, 136, 142, 142, 180, 183, 187, 192, 198, 199, 226, 230, 235, 235, 239, 241, 256, 258, 259, 262, 264, 272, 273, 278, 282, 284, 312, 324], "ζ = 1/4*": [26, 34, 47, 55, 65, 68, 69, 71, 73, 75, 85, 87, 96, 99, 103, 104, 108, 108, 116, 123, 131, 133, 134, 140, 182, 186, 187, 192, 200, 202, 232, 233, 236, 238, 241, 245, 254, 258, 263, 264, 265, 273, 273, 280, 284, 288, 307, 316], "ζ = 1/2": [49, 53, 54, 58, 60, 60, 63, 64, 86, 86, 94, 97, 107, 108, 111, 114, 117, 118, 118, 123, 125, 127, 127, 129, 182, 187, 191, 192, 203, 205, 231, 234, 238, 241, 246, 250, 250, 257, 260, 265, 268, 269, 281, 287, 290, 296, 298, 303]}, "(0, 0, ζ)": {"ζ = 0": [0, 0, 0, 41, 46, 63, 74, 74, 77, 77, 82, 82, 87, 90, 94, 96, 106, 107, 111, 125, 134, 136, 142, 142, 178, 180, 192, 192, 197, 198, 222, 226, 232, 235, 237, 241, 254, 256, 262, 264, 269, 272, 276, 277, 278, 282, 317, 324], "ζ = 1/4*": [15, 17, 24, 38, 42, 58, 74, 74, 77, 78, 82, 83, 87, 89, 94, 95, 107, 107, 113, 123, 134, 135, 142, 142, 178, 180, 190, 193, 197, 198, 222, 226, 232, 235, 236, 239, 255, 256, 262, 263, 268, 269, 277, 278, 279, 282, 318, 324], "ζ = 1/2": [27, 29, 31, 35, 44, 46, 74, 75, 78, 78, 82, 83, 88, 89, 94, 95, 108, 108, 116, 120, 134, 134, 142, 142, 178, 180, 189, 194, 197, 198, 223, 226, 232, 234, 235, 237, 255, 257, 262, 262, 267, 267, 278, 280, 280, 282, 319, 323]}}, "density_of_states": {"bin_width_cm-1": 20, "percent_of_modes": [0, 2, 7, 9, 9, 12, 9, 2, 0, 9, 4, 7, 11, 9, 7, 3, 1]}, "mean_frequency_cm-1": 170, "mean_frequency_by_element_cm-1": {"Ge": 134, "Se": 140, "S": 227}, "debye_temperature_of_the_mean_frequency_K": 326, "widest_gap_cm-1": 31, "branch_groups": [{"branches": 24, "range_cm-1": [0, 147], "kinetic_energy_percent": {"Ge": 71, "S": 17, "Se": 13}}, {"branches": 6, "range_cm-1": [178, 216], "kinetic_energy_percent": {"Ge": 49, "Se": 46}}, {"branches": 18, "range_cm-1": [222, 326], "kinetic_energy_percent": {"S": 76, "Ge": 22}}], "zero_point_energy_meV_per_atom": 31.6, "vibrational_free_energy_meV_per_atom": {"50 K": 31, "100 K": 26, "200 K": 6, "298 K": -25, "600 K": -162, "1000 K": -404}, "vibrational_entropy_J_per_K_mol_atoms": {"50 K": 4.5, "100 K": 12.5, "200 K": 25.6, "298 K": 34.6, "600 K": 51.4, "1000 K": 64.0}, "isochoric_heat_capacity_J_per_K_mol_atoms": {"50 K": 7.9, "100 K": 15.5, "200 K": 21.6, "298 K": 23.3, "600 K": 24.5, "1000 K": 24.8}, "isochoric_specific_heat_at_298_K_J_per_g_K": 0.401, "mean_on_site_force_constant_N_per_m": {"Ge": 99, "Se": 110, "S": 108}, "rms_displacement_along_one_axis_at_298_K_Å": {"Ge": 0.118, "Se": 0.11, "S": 0.114}, "rms_displacement_along_one_axis_at_0_K_Å": {"Ge": 0.048, "Se": 0.045, "S": 0.055}, "rms_displacement_by_axis_at_298_K_Å": {"Ge": {"a": 0.119, "b": 0.119, "c": 0.119}, "Se": {"a": 0.108, "b": 0.109, "c": 0.115}, "S": {"a": 0.115, "b": 0.115, "c": 0.114}}}, "ground_state": {"method": "r²SCAN+rVV10", "program": "dft", "energy_above_hull_meV_per_atom": 27, "magnetic_order": "none"}, "notes_on_the_results": {"notes": ["The optical frequencies at Γ are without the shift of the longitudinal modes, which takes none above the highest.", "The zone's boundary is listed only where a wave doubles the cell. The softest mode there has 64% of its kinetic energy on Ge, 21% on S and 15% on Se.", "The displacements are rough, since they rest on long waves that slide layers, chains or molecules past one another."]}, "run_times": {"this_property": ["r²SCAN+rVV10 single point, 217 runs: from 16 s (16 atoms, 96 k-points) to 3.1 min (32 atoms, 48 k-points) on 16 vCPUs, summing to 2.3 h.", "r²SCAN DFPT permittivity and Born charges with their ground state (16 atoms, 84 k-points, further k-points of its own for the field's response): 2.5 min on 16 vCPUs (AMD EPYC).", "phonopy, phonon spectrum and thermal properties from given force constants (16 atoms): 6 s on 4 vCPUs (AMD EPYC).", "phonopy, phonon density of states from given force constants (16 atoms): 6 s on 4 vCPUs (Intel Xeon).", "phonopy, phonon dispersion from given force constants (16 atoms): 1 s on 4 vCPUs (Intel Xeon).", "Together these used 38 vCPU-hours."]}}